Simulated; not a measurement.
{"formula": "InRh2Te3", "space_group": "P-3m1", "property": "optical response and colour of a metal", "method": {"name": "r²SCAN", "program": "dft", "known_error": "In our tests on 21 metals, its reflectance near 633 nm missed the measured one by 4 percentage points in the median, but by 19 to 28 in copper, TiN and AuAl₂, and in an earlier test by 38 in VN."}, "notes": ["The spectrum is that of independent particles, without local fields or spin–orbit coupling. The free electrons' damping isn't calculated, but taken as 0.1 eV. The transitions between bands are smeared by 0.1 eV, and their lifetimes, which would smooth peaks and dips, are left out.", "A reflectance is a flat surface's at normal incidence, and the colour is that of its mirror reflection in daylight. They and ε are means over polarisations. The film is free-standing and has that mean ε, and the sunlight is AM1.5G. The sphere is far smaller than the wavelength, and a value for a range is a mean over photon energy. The dip is the lowest clear local minimum from 390 to 750 nm, and its place is only rough.", "The lowest plasmon is taken as the first energy at which ε₁ rises through zero with an ε₂ under 2, or under 5 if that zero is sharp. The strongest peak of energy loss can lie far higher. Over 8 eV ε₁ often grazes zero, so the plasmon can be many eV wide, and another zero could have counted. Its energy hasn't been tested against measurement."], "values": {"unscreened_plasma_energy_of_free_electrons_eV": 3.01, "least_unscreened_plasma_energy_over_polarisations_eV": 2.35, "polarisation_of_plasmon_and_onset": "across c", "lowest_plasmon_eV": 17.37, "interband_onset_eV": null, "reflectance_percent": {"450 nm": 53, "550 nm": 52, "633 nm": 52, "650 nm": 52}, "permittivity_at_633_nm": {"ε1": 0.71, "ε2": 19}, "dip_in_reflectance": {"wavelength_nm": 580, "reflectance_percent": 50}, "interband_ε2": {"0.5 eV": 60, "0.75 eV": 47, "1 eV": 32, "1.25 eV": 21, "1.5 eV": 21, "2 eV": 18, "3 eV": 12, "5 eV": 6.8}, "colour_CIELAB": {"L*": 77, "a*": -2, "b*": -1, "C*": 2}, "sunlight_absorbed_by_an_opaque_piece_percent": 44, "daylight_through_a_10_nm_film_percent": 24, "width_of_hyperbolic_range_eV": 0.0, "absorption_of_a_small_sphere_in_water_um2_per_um3": {"400 to 700 nm": 16, "700 to 1350 nm": 6.2}, "mean_interband_ε2_from_800_to_2500_nm": 34}, "structure": {"cell": {"a": 7.716, "c": 5.567}, "sites": [["In", "2d", "1/3", "2/3", 0.2911], ["Rh", "1a", 0, 0, 0], ["Rh", "3e", 0.5, 0, 0], ["Te", "6i", 0.1712, 0.8288, 0.7472]], "relaxed_in": "r²SCAN", "starting_structure": "a calculated one from the Alexandria database"}, "ground_state": {"method": "r²SCAN", "program": "dft", "energy_above_hull_meV_per_atom": 89, "magnetic_order": "none"}, "notes_on_the_results": {"notes": ["The free electrons' plasma energy is 3.01 eV (3.3 across c and 2.3 along c). The plasmon is given for light polarised across c, where the crystal conducts best. That polarisation's ε₁ first rises through zero at 1.52 eV, but with an ε₂ of 23 that is too damped to count as a plasmon. The lowest zero that is sharp, or has little loss, is the plasmon at 17.37 eV.", "For light polarised across c, the ε₂ of the transitions between bands is already over 1 at 0.3 eV, the lowest energy that is looked at, so no onset is given. A clear window, in which it stays under 1 just above the plasmon, is looked for only where the plasmon lies under 5 eV.", "At 633 nm, by axis, ε is −1.7 + 22i across c and 5.5 + 13i along c. Depending on the polarisation, it reflects 57% across c and 42% along c, a contrast of 15 points.", "The absorption of a small sphere of it in water has no strong, clear peak between 0.5 and 5 eV, but rises to 76 μm² per μm³ by 5 eV. The sphere's plasmon needs ε₁ near −3.5 and a small ε₂.", "From 1.78 eV to 4.61 eV, ε₁ is negative for one polarisation and positive for another, and that is the widest of several such stretches. But to count as hyperbolic it has to be larger in size than ε₂ in both, and no such range is 0.05 eV wide. Within that stretch it comes nearest at 3.62 eV, where ε is −2.7 + 8.8i across c and 3.1 + 10i along c."]}, "run_times": {"this_property": ["r²SCAN single point with independent-particle optics (12 atoms, 243 k-points, 196 bands, k·p interpolation between the k-points): 3.8 min on 4 vCPUs (Intel Xeon)."]}}